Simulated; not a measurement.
{"formula": "YZrSb", "space_group": "P4/nmm", "property": "optical response and colour of a metal", "method": {"name": "r²SCAN+rVV10", "program": "dft", "known_error": "In our tests on 21 metals, its reflectance near 633 nm missed the measured one by 4 percentage points in the median, but by 19 to 28 in copper, TiN and AuAl₂, and in an earlier test by 38 in VN."}, "notes": ["The spectrum is that of independent particles, without local fields or spin–orbit coupling. The free electrons' damping isn't calculated, but taken as 0.1 eV. The transitions between bands are smeared by 0.1 eV, and their lifetimes, which would smooth peaks and dips, are left out.", "A reflectance is a flat surface's at normal incidence, and the colour is that of its mirror reflection in daylight. They and ε are means over polarisations. The film is free-standing and has that mean ε, and the sunlight is AM1.5G. The sphere is far smaller than the wavelength, and a value for a range is a mean over photon energy. The dip is the lowest clear local minimum from 390 to 750 nm, and its place is only rough.", "These are the figures of the magnetic order that is given, and can change much with that order. The plasma energy and colour can be far off if the moments are false.", "The lowest plasmon is taken as the first energy at which ε₁ rises through zero with an ε₂ under 2, or under 5 if that zero is sharp. The strongest peak of energy loss can lie far higher. Over 8 eV ε₁ often grazes zero, so the plasmon can be many eV wide, and another zero could have counted. Its energy hasn't been tested against measurement."], "caution": "The crystal's structure or ground state is in some doubt; see the notes after the results.", "structure": {"origin_choice": 2, "cell": {"a": 4.292, "c": 8.232}, "sites": [["Y", "2c", 0.25, 0.25, 0.3538], ["Zr", "2a", 0.75, 0.25, 0], ["Sb", "2c", 0.25, 0.25, 0.7382]], "relaxed_in": "r²SCAN+rVV10", "starting_structure": "a calculated one from the Open Quantum Materials Database"}, "values": {"unscreened_plasma_energy_of_free_electrons_eV": 3.3, "least_unscreened_plasma_energy_over_polarisations_eV": 2.02, "polarisation_of_plasmon_and_onset": "across c", "lowest_plasmon_eV": 15.77, "interband_onset_eV": null, "reflectance_percent": {"450 nm": 42, "550 nm": 39, "633 nm": 39, "650 nm": 40}, "permittivity_at_633_nm": {"ε1": 3.9, "ε2": 11}, "dip_in_reflectance": {"wavelength_nm": 600, "reflectance_percent": 38}, "interband_ε2": {"0.5 eV": 30, "0.75 eV": 25, "1 eV": 22, "1.25 eV": 20, "1.5 eV": 18, "2 eV": 11, "3 eV": 12, "5 eV": 8.2}, "colour_CIELAB": {"L*": 69, "a*": 0, "b*": -3, "C*": 3}, "sunlight_absorbed_by_an_opaque_piece_percent": 52, "daylight_through_a_10_nm_film_percent": 36, "width_of_hyperbolic_range_eV": 0.0, "absorption_of_a_small_sphere_in_water_um2_per_um3": {"400 to 700 nm": 14, "700 to 1350 nm": 7.5}, "mean_interband_ε2_from_800_to_2500_nm": 23}, "ground_state": {"method": "r²SCAN+rVV10", "program": "dft", "energy_above_hull_meV_per_atom": 0, "magnetic_order": "ferromagnetic", "kind_of_order_is_decided_in_this_method": false}, "notes_on_the_results": {"notes": ["The free electrons' plasma energy is 3.30 eV (3.8 across c and 2.0 along c). The plasmon is given for light polarised across c, where the crystal conducts best. That polarisation's ε₁ first rises through zero at 1.35 eV, but with an ε₂ of 19 that is too damped to count as a plasmon. The lowest zero that is sharp, or has little loss, is the plasmon at 15.77 eV.", "Up to 8 eV, the mean ε₂ of the transitions between bands has a local peak of 14 at 3.3 eV. For light polarised across c, the ε₂ of the transitions between bands is already over 1 at 0.3 eV, the lowest energy that is looked at, so no onset is given. A clear window, in which it stays under 1 just above the plasmon, is looked for only where the plasmon lies under 5 eV.", "At 633 nm, depending on the polarisation, it reflects 36% across c and 45% along c, a contrast of 8 points by the unrounded values.", "The absorption of a small sphere of it in water has no strong, clear peak between 0.5 and 5 eV, but rises to 46 μm² per μm³ by 5 eV. The sphere's plasmon needs ε₁ near −3.5 and a small ε₂.", "From 0.3 eV, the lowest energy that is looked at, to 1.35 eV, ε₁ is negative for one polarisation and positive for another, and that is the widest of several such stretches. But to count as hyperbolic it has to be larger in size than ε₂ in both, and no such range is 0.05 eV wide. Within that stretch it comes nearest at 0.52 eV, where ε is −25 + 39i across c and 12 + 34i along c.", "The remaining notes are on the crystal's structure and ground state.", "The magnetic order is undecided, since the lowest states are too close to rank with confidence. DFT often gives a metal weak moments that the real one lacks, so this one's may not be real."]}, "run_times": {"this_property": ["r²SCAN+rVV10 single point with independent-particle optics (6 atoms, 576 k-points, 103 bands, k·p interpolation between the k-points, spin-polarised): 2.0 min on 4 vCPUs (AMD EPYC)."]}}